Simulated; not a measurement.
{"material": "amorphous SiO₂/largely crystalline HfO₂ with an oxide layer of 75% Lu and 25% Al", "family": "dipole layers between amorphous silica and largely crystalline hafnia", "design": {"dopant": "Al", "codopant": "Lu", "share": 75}, "added_cations_1e14_per_cm2": {"Al": 1.81, "Lu": 5.44}, "method": "Learned potentials made this structure. NEP89 quenched the two films, and PET-MAD relaxed them, and then, with every mass set to 25 u, melted the middle of the stack at 5000 K, held it at 3200 K for 4.5 ps, cooled it to 1400 K in 9 ps and then to 100 K, and relaxed it. r²SCAN at 500 eV (PAW, Γ point, dipole correction) then relaxed it for up to 12 steps, towards 0.12 eV/Å. Atoms tagged 0 stayed where the potentials put them, and those tagged 2 moved as one body. The undoped stacks' and crystalline oxides' values were calculated beforehand in the DFT code, with the same PAW files. A threshold shift is the vacuum step of a blank, which is the same stack with a layer of HfO₂, less this stack's.", "check_against_measurements": "This method missed its check: for six elements, differences between mean shifts were 0.32 V off, where 0.25 was allowed and predicting no change gives 0.44. That supports a large change's direction, and not its size. The other quantities are unchecked. Measured with Al alone, in other stacks: +40 mV for each 10¹⁴/cm² (Suarez-Segovia et al., IEEE Electron Device Letters), and +0.12 V for 0.56 nm of its oxide (Zheng et al., IEEE Transactions on Electron Devices, 2022). No measured shift was compared for Lu.", "limits": "There is no silicon channel, gate metal or fixed charge, and the layer was put at the interface by hand. The potentials have no explicit long-range electrostatics. PET-MAD's energies favour large dipoles more than r²SCAN's do, so it probably exaggerates differences between layers. The slab's free faces can set its gap. The melt's height is fixed by an assumed volume for each oxide, which the added thickness mostly repeats.", "note": "This is one small glass. Its step scatters from glass to glass by 0.6 to 1.2 V, depending on the layer, so only the mean of many is a prediction. A state's shares are as the DFT code divides it among the atoms, and another division would give other shares.", "zero_of_the_shifts": "The blank only adds HfO₂ to HfO₂, which should shift nothing, yet its vacuum step lies 0.26 ± 0.05 V from that of the stack with no layer, for an unknown cause. So the zero of these shifts is unsure by about that much, and those from the blank were mostly more negative than the measured ones. This layer's mean shift is negative from the blank and positive from the stack with no layer, so the calculation doesn't show which way it moves a threshold.", "threshold_shift_of_all_cells_V": {"mean": -0.116, "standard_error": 0.075, "cells": 128, "mean_from_the_stack_with_no_layer": 0.149}, "r2SCAN": {"vacuum_step_hafnia_less_silica_eV": -1.73, "slab_gap_eV": 3.682, "highest_filled_state_shares": {"Si": 0.02, "O": 0.91, "Hf": 0.0, "Lu": 0.06, "Al": 0.0}, "lowest_empty_state_shares": {"Si": 0.0, "O": 0.39, "Hf": 0.61, "Lu": 0.0, "Al": 0.0}, "threshold_shift_V": 0.104, "largest_force_left_eV_per_angstrom": 0.104, "dopants": {"Al": {"effective_coordination_number": 3.96, "oxygen_bond_angstrom": 1.761, "share_of_its_oxygens_on_Si": 0.25, "share_of_its_oxygens_on_Hf": 0.75}, "Lu": {"effective_coordination_number": 4.66, "oxygen_bond_angstrom": 2.195, "share_of_its_oxygens_on_Si": 0.67, "share_of_its_oxygens_on_Hf": 0.29}}, "Si_O_Si_bridges": 40, "oxygens_on_one_Si": 16, "O_O_bonds": 0}, "structure_from_the_learned_potentials": {"cell_angstrom": [10.5, 10.5, 29.0], "elements": "Si Si O O Si O O Si O Si Si Si O O O O Si Si O O O O Si O O O O O Si O Si O O O O O Si O Si O Si O O O O O O O O O Si O Si Si Si Si O Si O O O O O Si Si O O O O O O Si O O O O O O Hf O O O O O Hf O O Hf O Hf O O Hf O O O Hf Hf O Hf Hf O O Hf O O O O Hf Hf O Hf Hf Hf O O O O Hf O O O O O O O Hf O Hf Hf O O Hf O O O O Hf Hf Hf O Hf O O O Lu Lu Lu O O Lu Al Al O O O O O O Lu O Lu O O", "tags": "10011110111001011101001010100101101010011100011111101000111000010011101011221221211222222111112112122221121222212121111222111111212221212121112211111111111111111111", "positions_angstrom": [[4.098, 2.458, 15.137], [10.06, 7.42, 6.325], [2.42, 7.739, 7.464], [3.47, 8.05, 9.842], [9.194, 2.214, 14.891], [0.258, 3.331, 9.328], [6.15, 5.275, 10.119], [6.4, 3.985, 6.872], [6.486, 0.305, 11.033], [10.449, 9.893, 14.417], [9.536, 2.838, 10.31], [7.18, 6.887, 6.019], [9.618, 8.591, 7.377], [4.357, 9.536, 11.804], [2.889, 2.609, 8.388], [0.447, 9.816, 10.006], [0.605, 3.457, 12.835], [7.641, 5.034, 9.518], [6.654, 5.325, 5.929], [0.826, 5.034, 12.69], [2.307, 5.9, 5.668], [6.117, 7.909, 5.288], [5.233, 4.371, 11.061], [0.992, 3.598, 6.862], [3.909, 4.068, 10.126], [8.722, 7.001, 5.459], [9.505, 8.146, 11.316], [6.251, 1.048, 8.435], [8.091, 9.01, 7.742], [5.576, 2.535, 15.878], [3.432, 8.661, 8.314], [10.22, 2.611, 11.751], [9.604, 8.748, 15.162], [0.709, 1.144, 8.309], [8.482, 4.044, 10.461], [4.889, 4.062, 7.441], [8.1, 7.319, 11.16], [2.571, 5.163, 8.142], [4.986, 8.916, 5.913], [1.734, 8.713, 11.866], [1.616, 0.234, 9.323], [5.054, 9.09, 18.506], [0.806, 8.001, 5.421], [0.138, 6.085, 7.086], [6.625, 2.439, 6.29], [5.796, 2.892, 11.392], [8.583, 1.581, 9.856], [7.836, 6.486, 12.489], [2.39, 0.927, 10.534], [8.317, 6.485, 9.748], [3.265, 8.342, 11.426], [2.778, 10.134, 8.306], [0.209, 9.183, 11.476], [1.266, 2.675, 8.196], [3.678, 4.028, 8.508], [6.469, 0.862, 6.811], [3.501, 7.23, 12.59], [6.063, 9.435, 11.85], [4.792, 4.861, 12.52], [7.447, 4.266, 8.071], [7.717, 10.283, 6.754], [4.834, 8.659, 7.52], [3.55, 8.438, 5.227], [7.309, 0.586, 9.651], [1.484, 5.181, 6.916], [7.299, 7.582, 7.504], [2.189, 2.969, 12.8], [7.938, 9.649, 9.199], [7.987, 1.991, 13.895], [5.354, 0.035, 5.886], [10.295, 10.053, 12.814], [2.321, 7.546, 5.849], [6.978, 7.729, 20.181], [8.476, 2.915, 16.292], [3.651, 4.361, 23.722], [6.096, 7.855, 23.77], [7.912, 0.673, 20.161], [6.416, 6.103, 21.958], [7.533, 0.856, 22.238], [7.871, 7.175, 16.107], [3.695, 6.1, 21.762], [1.043, 2.247, 17.48], [10.176, 8.052, 20.059], [8.95, 9.603, 21.761], [7.533, 4.354, 22.244], [8.904, 7.856, 23.719], [3.65, 0.856, 23.713], [2.284, 7.852, 22.24], [6.091, 0.851, 23.763], [8.363, 5.244, 16.222], [10.307, 1.381, 19.688], [2.292, 0.852, 20.169], [6.537, 9.602, 19.553], [4.935, 7.238, 15.15], [8.897, 0.858, 23.714], [5.107, 0.57, 20.067], [9.402, 8.173, 17.095], [10.198, 6.103, 23.347], [1.514, 9.701, 14.88], [2.284, 4.355, 22.244], [4.949, 9.601, 23.341], [6.415, 2.606, 21.956], [1.17, 9.604, 21.96], [3.456, 5.948, 19.498], [6.798, 2.377, 18.643], [6.095, 4.35, 23.773], [10.05, 0.811, 15.232], [8.943, 2.609, 21.762], [4.946, 6.102, 23.349], [2.281, 0.855, 22.242], [3.694, 2.611, 21.763], [6.65, 5.874, 19.28], [7.536, 7.853, 22.243], [1.529, 2.634, 19.303], [1.165, 6.103, 21.953], [3.523, 2.694, 18.689], [10.288, 5.393, 16.005], [2.145, 4.51, 20.147], [4.988, 2.571, 19.852], [8.902, 4.361, 23.719], [3.697, 9.601, 21.757], [1.164, 2.604, 21.952], [0.003, 9.826, 17.715], [0.489, 6.99, 17.84], [8.585, 6.255, 18.404], [5.019, 6.533, 18.335], [8.712, 2.651, 19.674], [2.744, 7.813, 20.035], [10.196, 9.603, 23.349], [10.185, 6.161, 19.576], [0.846, 7.851, 23.769], [0.84, 0.855, 23.771], [4.946, 2.604, 23.348], [5.086, 4.651, 19.989], [0.844, 4.351, 23.77], [7.696, 4.347, 20.2], [3.653, 7.854, 23.712], [9.7, 9.949, 19.616], [10.195, 2.604, 23.346], [3.438, 9.733, 19.474], [2.656, 9.979, 17.719], [1.506, 0.554, 16.62], [6.42, 9.602, 21.95], [8.943, 6.106, 21.761], [3.036, 1.431, 15.686], [3.704, 1.944, 11.722], [3.243, 8.292, 14.484], [6.893, 7.296, 14.182], [6.716, 8.224, 10.983], [8.168, 9.29, 18.349], [2.794, 5.218, 13.397], [1.329, 6.008, 16.574], [6.783, 2.952, 17.008], [10.366, 3.148, 14.281], [7.098, 4.972, 14.71], [6.42, 9.225, 13.385], [4.618, 1.98, 13.66], [2.715, 5.542, 17.611], [6.643, 4.715, 17.386], [6.4, 3.251, 13.521], [10.216, 3.998, 19.349], [4.593, 5.613, 16.408], [2.276, 6.584, 15.166], [3.687, 4.06, 15.109]]}, "structure_after_r2SCAN": {"cell_angstrom": [10.5, 10.5, 29.0], "elements": "Si Si O O Si O O Si O Si Si Si O O O O Si Si O O O O Si O O O O O Si O Si O O O O O Si O Si O Si O O O O O O O O O Si O Si Si Si Si O Si O O O O O Si Si O O O O O O Si O O O O O O Hf O O O O O Hf O O Hf O Hf O O Hf O O O Hf Hf O Hf Hf O O Hf O O O O Hf Hf O Hf Hf Hf O O O O Hf O O O O O O O Hf O Hf Hf O O Hf O O O O Hf Hf Hf O Hf O O O Lu Lu Lu O O Lu Al Al O O O O O O Lu O Lu O O", "tags": "10011110111001011101001010100101101010011100011111101000111000010011101011221221211222222111112112122221121222212121111222111111212221212121112211111111111111111111", "positions_angstrom": [[4.562, 2.253, 14.926], [10.06, 7.42, 6.325], [2.42, 7.739, 7.464], [3.629, 7.99, 9.785], [9.642, 1.844, 14.691], [0.207, 3.354, 9.262], [6.226, 5.253, 10.094], [6.4, 3.985, 6.872], [6.498, 0.19, 11.088], [10.932, 9.592, 14.228], [9.589, 2.78, 10.299], [7.18, 6.887, 6.019], [9.618, 8.591, 7.377], [4.361, 9.508, 11.728], [2.889, 2.609, 8.388], [0.485, 9.714, 9.892], [0.99, 3.191, 12.682], [7.7, 4.966, 9.513], [6.654, 5.325, 5.929], [1.198, 4.77, 12.567], [2.307, 5.9, 5.668], [6.117, 7.909, 5.288], [5.295, 4.264, 10.937], [0.992, 3.598, 6.862], [3.908, 4.215, 10.098], [8.722, 7.001, 5.459], [9.501, 8.117, 11.229], [6.251, 1.048, 8.435], [8.091, 9.01, 7.742], [5.914, 2.557, 15.849], [3.432, 8.661, 8.314], [10.409, 2.49, 11.649], [10.193, 8.365, 14.944], [0.709, 1.144, 8.309], [8.483, 3.957, 10.531], [4.889, 4.062, 7.441], [8.171, 7.221, 11.034], [2.571, 5.163, 8.142], [4.986, 8.916, 5.913], [1.761, 8.315, 11.606], [1.617, 0.216, 9.302], [5.756, 8.673, 18.162], [0.806, 8.001, 5.421], [0.138, 6.085, 7.086], [6.625, 2.439, 6.29], [5.83, 2.735, 11.015], [8.583, 1.53, 9.911], [8.005, 6.281, 12.299], [2.4, 0.853, 10.524], [8.423, 6.402, 9.634], [3.344, 8.195, 11.365], [2.778, 10.134, 8.306], [0.318, 9.007, 11.322], [1.266, 2.675, 8.196], [3.678, 4.028, 8.508], [6.469, 0.862, 6.811], [3.784, 7.14, 12.503], [6.058, 9.263, 11.847], [5.147, 4.675, 12.473], [7.447, 4.266, 8.071], [7.717, 10.283, 6.754], [4.834, 8.659, 7.52], [3.55, 8.438, 5.227], [7.296, 0.562, 9.668], [1.484, 5.181, 6.916], [7.299, 7.582, 7.504], [2.537, 2.642, 12.647], [7.91, 9.627, 9.205], [8.369, 1.714, 13.742], [5.354, 0.035, 5.886], [10.601, 9.892, 12.68], [2.321, 7.546, 5.849], [7.645, 7.32, 19.884], [9.02, 2.535, 16.111], [4.308, 3.923, 23.409], [6.754, 7.417, 23.457], [8.565, 0.248, 19.851], [7.074, 5.665, 21.645], [8.19, 0.417, 21.925], [8.471, 6.782, 15.893], [4.353, 5.662, 21.449], [1.668, 1.809, 17.209], [10.855, 7.625, 19.83], [9.607, 9.165, 21.448], [8.191, 3.916, 21.931], [9.561, 7.418, 23.406], [4.307, 0.418, 23.4], [2.942, 7.414, 21.926], [6.749, 0.413, 23.45], [8.99, 4.861, 15.935], [10.959, 0.954, 19.426], [2.927, 0.366, 19.827], [7.215, 9.178, 19.237], [5.439, 6.673, 15.025], [9.555, 0.419, 23.401], [5.741, 0.115, 19.754], [10.094, 7.692, 16.852], [10.855, 5.665, 23.034], [2.032, 9.465, 14.562], [2.942, 3.916, 21.931], [5.607, 9.163, 23.028], [7.072, 2.167, 21.642], [1.827, 9.166, 21.647], [4.124, 5.522, 19.205], [7.394, 1.93, 18.362], [6.753, 3.912, 23.46], [10.476, 0.458, 15.074], [9.601, 2.17, 21.448], [5.604, 5.664, 23.036], [2.939, 0.417, 21.929], [4.352, 2.173, 21.45], [7.326, 5.459, 19.015], [8.194, 7.415, 21.93], [2.157, 2.207, 19.018], [1.823, 5.665, 21.64], [4.153, 2.236, 18.41], [10.902, 5.145, 15.81], [2.784, 4.09, 19.853], [5.619, 2.125, 19.568], [9.559, 3.923, 23.406], [4.355, 9.163, 21.444], [1.822, 2.166, 21.639], [0.733, 9.352, 17.471], [1.228, 6.568, 17.69], [9.282, 5.859, 18.155], [5.696, 6.105, 18.078], [9.358, 2.217, 19.347], [3.432, 7.401, 19.722], [10.854, 9.165, 23.036], [10.876, 5.728, 19.342], [1.504, 7.413, 23.456], [1.498, 0.417, 23.458], [5.604, 2.166, 23.035], [5.739, 4.199, 19.685], [1.502, 3.913, 23.457], [8.349, 3.897, 19.9], [4.311, 7.416, 23.399], [10.39, 9.511, 19.337], [10.853, 2.166, 23.033], [4.106, 9.295, 19.097], [3.417, 9.473, 17.255], [2.146, 0.124, 16.349], [7.078, 9.164, 21.637], [9.601, 5.667, 21.448], [3.652, 1.046, 15.39], [4.02, 1.484, 11.658], [3.958, 8.075, 14.5], [7.299, 6.985, 14.108], [6.768, 8.112, 10.963], [8.873, 8.854, 18.066], [3.138, 5.069, 13.297], [2.002, 5.64, 16.377], [7.35, 2.595, 16.776], [10.78, 2.84, 14.137], [7.62, 4.64, 14.472], [6.227, 8.886, 13.406], [5.221, 1.868, 13.484], [3.39, 5.077, 17.346], [7.368, 4.337, 17.184], [6.951, 3.104, 13.048], [10.865, 3.556, 19.054], [5.298, 4.97, 16.211], [2.745, 6.432, 15.0], [3.938, 3.768, 14.917]]}, "run_times": ["melt and quench of 2 cells with the learned potential PET-MAD, 64 runs (164 atoms): 2,341 to 5,345 s each on 4 vCPUs (AMD EPYC, Intel Xeon).", "r²SCAN relaxation, 128 runs (164 atoms): 129 to 1,800 s each on 16 vCPUs (AMD EPYC, Intel Xeon).", "HSE06 single point, 4 runs (164 atoms): 453 to 1,175 s each on 16 vCPUs (AMD EPYC, Intel Xeon)."]}